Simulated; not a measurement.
{"formula": "YBiFe6(BO3)8", "space_group": "P2", "property": "relaxed structure and formation energy", "method": {"name": "r²SCAN+U (U = 2.5 eV on Fe)", "program": "our DFT code", "known_error": "On oxides and halides with a U in our tests, it missed measured formation enthalpies by 0.03 eV per atom and volumes by 1% on average. Its competing phases and elements may have used any of our builds. Put on one zero, their energies agreed within 0.13 meV per atom in nine of ten, but about one magnetic run in fifty ended in another state."}, "notes": ["A learned potential took the relaxation's first steps, and DFT finished it. No distortion of lower symmetry was looked for, except any that an order of spins or orbitals brings, so the crystal may be unstable against one.", "The values with spin–orbit coupling rest on a further run, with no atom moved and the spins started along c. All the others leave it out. In our tests on six compounds, our DFT code and VASP differed by 0.01 eV per atom on average in the coupling's effect on the formation energy.", "The hull is built from a list of measured and predicted phases of these elements, in the same method. Most of those were relaxed by a learned potential and then loosely by DFT, which in a few left the potential's cell as it was.", "The energies of the metals with a U, and of O₂, F₂ and Cl₂, each have a shift that is fitted to measured formation enthalpies.", "A label such as Fe1 counts that element's sites, in the structure's order.", "Our list of phases has no other structure of this formula, so none was compared.", "The relaxed crystal is itself among the listed phases, one from the Materials Project.", "In our tests on oxides, the gap in r²SCAN with a U missed measured ones by 0.5 eV on average, and was about as often too wide as too narrow.", "r²SCAN+U can choose the wrong magnetic order, or give one to a crystal that really has none."], "structure": {"cell": {"a": 6.086, "b": 9.588, "c": 7.5, "beta": 112.95}, "sites": [["Y", "1a", 0, 0.0017, 0], ["Bi", "1b", 0, 0.5003, 0.5], ["Fe", "1a", 0, 0.4521, 0], ["Fe", "1b", 0, 0.9517, 0.5], ["Fe", "2e", 0.4491, 0.2744, 0.2734], ["Fe", "2e", 0.4528, 0.7767, 0.7756], ["B", "1c", 0.5, 0.0519, 0], ["B", "1c", 0.5, 0.5008, 0], ["B", "1d", 0.5, 0.0012, 0.5], ["B", "1d", 0.5, 0.5516, 0.5], ["B", "2e", 0.0513, 0.7284, 0.2234], ["B", "2e", 0.0503, 0.2226, 0.726], ["O", "1c", 0.5, 0.6446, 0], ["O", "1c", 0.5, 0.9086, 0], ["O", "1d", 0.5, 0.1448, 0.5], ["O", "1d", 0.5, 0.4088, 0.5], ["O", "2e", 0.0239, 0.0803, 0.7142], ["O", "2e", 0.0345, 0.5856, 0.2091], ["O", "2e", 0.0914, 0.2971, 0.2038], ["O", "2e", 0.0931, 0.7971, 0.7037], ["O", "2e", 0.204, 0.8066, 0.1692], ["O", "2e", 0.2091, 0.2949, 0.6723], ["O", "2e", 0.3558, 0.4287, 0.0711], ["O", "2e", 0.3569, 0.9297, 0.5727], ["O", "2e", 0.3659, 0.1176, 0.0858], ["O", "2e", 0.3745, 0.6201, 0.5908]], "relaxed_in": "r²SCAN+U (U = 2.5 eV on Fe)", "before_relaxation": {"source": "a calculated one from the Materials Project", "space_group": "P2", "cell": {"a": 6.134, "b": 9.664, "c": 7.568, "beta": 112.74}, "sites": [["Y", "1a", 0, 0, 0], ["Bi", "1b", 0, 0.5004, 0.5], ["Fe", "1a", 0, 0.4483, 0], ["Fe", "1b", 0, 0.949, 0.5], ["Fe", "2e", 0.4462, 0.2763, 0.2754], ["Fe", "2e", 0.45, 0.7777, 0.7781], ["B", "1c", 0.5, 0.0556, 0], ["B", "1c", 0.5, 0.5006, 0], ["B", "1d", 0.5, 0.0013, 0.5], ["B", "1d", 0.5, 0.5551, 0.5], ["B", "2e", 0.0526, 0.7261, 0.2203], ["B", "2e", 0.0539, 0.2218, 0.7255], ["O", "1c", 0.5, 0.6442, 0], ["O", "1c", 0.5, 0.9121, 0], ["O", "1d", 0.5, 0.1448, 0.5], ["O", "1d", 0.5, 0.412, 0.5], ["O", "2e", 0.0263, 0.0799, 0.714], ["O", "2e", 0.0348, 0.5835, 0.2076], ["O", "2e", 0.0889, 0.2968, 0.2057], ["O", "2e", 0.0916, 0.7962, 0.7077], ["O", "2e", 0.2054, 0.8038, 0.1661], ["O", "2e", 0.212, 0.2953, 0.6725], ["O", "2e", 0.3566, 0.4288, 0.0722], ["O", "2e", 0.3575, 0.9303, 0.5737], ["O", "2e", 0.3652, 0.1202, 0.086], ["O", "2e", 0.3733, 0.6228, 0.59]]}}, "values": {"formation_energy_eV_per_atom": -2.328, "energy_above_hull_meV_per_atom": 15, "band_gap_eV": 2.58, "density_g_per_cm3": 4.55, "volume_Å3_per_atom": 10.07, "magnetic_order": "antiferromagnetic", "kind_of_order_is_decided_in_this_method": true, "net_moment_μB_per_formula_unit": 0.0, "formation_energy_with_spin_orbit_eV_per_atom": -2.314, "band_gap_with_spin_orbit_eV": 2.5, "dimensions_of_bonding": 3, "is_polar": true, "nearest_neighbours_Å": {"B–O": 1.37, "Fe–O": 1.97, "Y–O": 2.33, "Bi–O": 2.4}, "neighbours": {"Y": "6 O (4 at 2.33 and 2 at 2.34 Å) [distorted YO₆ trigonal prism]", "Bi": "6 O (2 at 2.40, 2 at 2.41 and 2 at 2.43 Å) [distorted BiO₆ trigonal prism]", "Fe1, Fe2, Fe3 and Fe4": "6 O at 1.97 to 2.06 Å [FeO₆ octahedron, angles 77 to 103°]", "B1, B2, B3, B4, B5 and B6": "3 O at 1.37 to 1.38 Å", "O1, O2, O3, O4, O7, O8, O11 and O12": "1 B at 1.37 to 1.38 Å and 2 Fe at 2.03 to 2.06 Å", "O5, O9 and O13": "1 B at 1.37 Å, 1 Fe at 1.99 Å (B–O–Fe 130°) and 1 Y at 2.33 to 2.34 Å", "O6, O10 and O14": "1 B at 1.37 Å, 1 Fe at 1.97 Å (B–O–Fe 133 to 134°) and 1 Bi at 2.40 to 2.43 Å"}, "shortest_distances_of_other_pairs_Å": {"Fe–Fe": 3.19, "Y–Fe": 3.76, "Bi–Fe": 3.78}, "lowest_mixture_of_other_formulas": [{"formula": "FeBO3", "space_group": "R-3c", "share_of_atoms": 0.5, "formation_energy_eV_per_atom": -2.195, "structure_is_from": "the Materials Project"}, {"formula": "BiB3O6", "space_group": "Pca2_1", "share_of_atoms": 0.25, "formation_energy_eV_per_atom": -2.396, "structure_is_from": "the Materials Project"}, {"formula": "Fe2O3", "space_group": "R-3c", "share_of_atoms": 0.125, "formation_energy_eV_per_atom": -1.703, "structure_is_from": "the Materials Project"}, {"formula": "YBO3", "space_group": "Cmcm", "share_of_atoms": 0.125, "formation_energy_eV_per_atom": -3.466, "structure_is_from": "the Materials Project"}], "energy_above_that_mixture_meV_per_atom": 15}, "notes_on_the_results": {"notes": ["Through its 6 O, Y shares corners with 6 Fe and 6 B. Through its 6 O, Bi shares corners with 6 Fe and 6 B. Through its 6 O, Fe1 shares edges with 2 Fe, and corners with 2 Bi and 6 B. Through its 6 O, Fe2 shares edges with 2 Fe, and corners with 2 Y and 6 B. Through their 6 O, Fe3 and Fe4 each share edges with 2 Fe, and corners with 1 Y, 1 Bi and 6 B. Through its 3 O, each B shares corners with 0 to 2 Y, 0 to 2 Bi and 4 to 6 Fe.", "The formation energy is relative to hcp Y (ferromagnetic in r²SCAN, unlike the real metal; the moments lower that metal by about 40 meV per Y atom), rhombohedral Bi, Fe's fitted energy, α-rhombohedral B and O₂'s fitted energy.", "Occupations of the d shells' natural orbitals, out of 1 for each spin, with U = 2.5 eV on Fe: Fe1, majority 1.00 × 3, 0.99 × 2 and minority 0.24 × 2, 0.08 × 2, 0.07; Fe2, majority 1.00 × 3, 0.99 × 2 and minority 0.24 × 2, 0.08 × 2, 0.06; Fe3, majority 1.00 × 3, 0.99 × 2 and minority 0.24 × 2, 0.08 × 2, 0.06; Fe4, majority 1.00 × 3, 0.99 × 2 and minority 0.24 × 2, 0.08 × 2, 0.06.", "Whether the band gap is direct is left open, since the calculated cell, of 80 atoms, is nearly 4 copies of a smaller one, whose bands it folds together."]}, "run_times": {"relaxation_and_ground_state": ["The learned potential PET-OMat, first guess at the structure, which DFT may not use (40 atoms): 16 s on 4 vCPUs (AMD EPYC).", "Our DFT code, r²SCAN+U single point, 7 runs (spin-polarised): from 40 s (40 atoms, 24 k-points) to 5.8 min (40 atoms, 96 k-points) on 4 vCPUs, summing to 15 min.", "Our DFT code, r²SCAN+U single point, 6 runs (80 atoms, spin-polarised): from 23 s (12 k-points, light settings) to 1.8 min (54 k-points) on 16 vCPUs, summing to 4.8 min.", "Our DFT code, r²SCAN+U single point (80 atoms, 12 k-points, spin-polarised, light settings): 4 s on one H100 GPU.", "Our DFT code, r²SCAN+U relaxation (40 atoms, 24 k-points, spin-polarised, 5 steps): 5 s on one H100 GPU.", "Our DFT code, r²SCAN+U relaxation (80 atoms, 12 k-points, spin-polarised, 5 steps): 53 s on 16 vCPUs (AMD EPYC).", "Our DFT code, r²SCAN+U single point (40 atoms, 24 k-points, light settings): 36 s on 4 vCPUs (AMD EPYC).", "Our DFT code, r²SCAN+U single point, 36 runs (spin-polarised, light settings): from 13 s (40 atoms, 24 k-points) to 36 s (80 atoms, 12 k-points) on 16 vCPUs (AMD EPYC), summing to 14 min.", "Our DFT code, r²SCAN+U relaxation (40 atoms, 24 k-points, spin-polarised, 5 steps): 32 s on 16 vCPUs (AMD EPYC).", "Our DFT code, r²SCAN+U single point with band energies, 2 runs (80 atoms, 54 k-points, spin-polarised): 8 s (bands at 31 k-points) and 10 s (bands at 61 k-points) on one H100 GPU.", "Our DFT code, r²SCAN+U single point with band energies (80 atoms, 12 k-points, bands at 12 k-points, spin-polarised): 46 s on 16 vCPUs (AMD EPYC).", "Our DFT code, r²SCAN+U+SOC single point with band energies (80 atoms, 12 k-points, bands at 12 k-points): 7.9 min on 32 vCPUs (AMD EPYC).", "Together these used 11 vCPU-hours and 28 s of an H100."]}}